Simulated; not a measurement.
{"material": "amorphous Ta₈₀Hf₁₄Al₆ oxide", "nominal_atomic_percent": {"Al": 1.78, "Hf": 4.15, "O": 70.33, "Ta": 23.74}, "how_its_cells_were_made": "The learned potential PET-MAD-S 1.6 cooled 6 melts of about 100 atoms (starting temperature 4100 to 4400 K) at 91 to 96 K/ps, with its pressure corrected to DFT's, to 45% of their starting temperature, and then to 300 K in a few ps. VASP, in r²SCAN+rVV10 without spin, then relaxed each glass's atoms and volume at 0 K. Springs kept the hot anions from pairing. So fast a quench leaves more disorder than a real glass has, and the composition may really crystallise or unmix.", "cell": "Number 3 of 6. One cell's values scatter about the glass's.", "atoms_in_the_cell": {"Al": 2, "Hf": 4, "O": 71, "Ta": 24}, "structure": {"method": "A learned potential's quench, last relaxed in r²SCAN+rVV10 by our DFT code.", "cubic_cell_side_angstrom": 11.541, "positions_angstrom": {"Al": [[5.03, 3.39, 5.81], [7.28, 8.29, 8.21]], "Hf": [[4.84, 0.02, 10.6], [9.64, 2.02, 8.32], [0.76, 10.86, 3.52], [3.82, 6.11, 1.21]], "O": [[2.82, 11.34, 3.47], [6.65, 2.63, 5.53], [1.83, 4.99, 8.71], [0.14, 0.11, 11.44], [10.59, 7.7, 3.46], [1.79, 9.01, 3.92], [10.72, 10.13, 2.4], [9.59, 3.04, 4.86], [9.4, 0.48, 9.54], [10.02, 3.28, 9.75], [9.86, 9.89, 11.13], [3.4, 8.21, 6.3], [3.63, 8.01, 1.94], [5.08, 5.46, 2.73], [5.9, 8.75, 7.24], [5.66, 6.6, 0.38], [7.93, 10.11, 2.32], [3.54, 1.43, 11.19], [1.12, 9.22, 10.75], [5.86, 5.08, 5.66], [4.71, 1.48, 2.32], [3.9, 10.21, 0.25], [7.63, 9.51, 9.42], [7.89, 2.79, 7.92], [8.91, 9.38, 4.72], [1.03, 2.64, 9.88], [4.71, 10.83, 8.74], [8.84, 10.57, 7.33], [0.18, 1.1, 4.23], [10.59, 5.44, 1.54], [1.94, 9.95, 7.01], [10.6, 0.9, 6.74], [11.49, 7.68, 6.24], [3.25, 8.69, 8.89], [9.08, 7.86, 1.16], [6.12, 4.25, 10.08], [3.11, 6.47, 10.84], [4.43, 10.83, 5.83], [7.71, 7.14, 3.43], [0.16, 5.27, 4.07], [6.33, 11.49, 0.36], [6.78, 6.91, 9.15], [11.08, 9.58, 8.47], [6.4, 0.58, 4.09], [10.08, 7.61, 9.87], [8.85, 0.62, 4.78], [0.08, 7.75, 0.96], [7.78, 1.6, 2.35], [3.85, 4.11, 0.69], [2.05, 5.86, 2.44], [11.51, 10.15, 5.28], [2.27, 6.54, 5.17], [1.58, 10.29, 1.63], [1.22, 3.36, 5.39], [3.59, 4.55, 5.43], [11.15, 3.15, 7.44], [8.5, 5.65, 11.25], [2.03, 11.4, 9.51], [1.09, 7.56, 8.59], [11.4, 5.44, 10.62], [4.17, 6.25, 7.84], [4.87, 3.17, 7.56], [6.01, 1.41, 9.66], [7.44, 4.15, 3.59], [5.11, 10.46, 2.76], [1.63, 1.9, 1.14], [5.29, 7.25, 4.71], [4.14, 2.02, 5.08], [10.64, 5.6, 8.05], [2.7, 3.39, 3.09], [8.84, 7.86, 7.51]], "Ta": [[2.72, 6.59, 9.06], [6.77, 11.53, 2.17], [11.43, 9.82, 0.6], [3.38, 2.55, 1.54], [4.33, 9.69, 7.34], [10.13, 6.67, 11.52], [0.15, 6.45, 2.56], [4.49, 0.43, 4.29], [1.97, 4.68, 4.29], [6.46, 5.75, 3.9], [1.55, 1.21, 10.88], [11.17, 2.34, 5.55], [0.02, 4.26, 9.17], [10.6, 7.43, 7.95], [8.91, 8.52, 2.97], [7.85, 2.28, 4.2], [6.77, 5.9, 10.66], [6.23, 2.93, 8.74], [4.17, 6.4, 5.9], [3.45, 9.82, 1.98], [9.35, 10.2, 9.31], [9.67, 10.79, 5.71], [1.52, 8.55, 5.69], [1.51, 9.63, 8.98]]}}, "density": {"method": "The volume that VASP's r²SCAN+rVV10 gave after the learned potential's quench.", "known_error": "It was 4% from the measured density (root mean square) in 45 oxide glasses and dense films.", "g_per_cm3": 6.75}, "thermal_conductivity": {"method": "Calculated by the harmonic theory of Allen and Feldman, in r²SCAN+rVV10 without spin, by our plane-wave PAW DFT code. That relaxed the cell's atoms again at its volume, to 0.003 eV/Å, and found its force constants by perturbation theory, at 500 eV and Γ. They were interpolated to 4×4×4 wavevectors, with the long-ranged forces of the Born charges. A mode's diffusivity sums its couplings to the others by the heat flux, and we gave that sum's delta function a Gaussian's standard deviation of 1.1 meV, which is four spacings of the lower half of the modes. The modes have Bose–Einstein statistics, and the structure is frozen at every temperature. Anharmonicity, the long free paths of sound waves, any electrons' heat and a film's interfaces are left out.", "known_error": "It usually reads low, and it failed its check on films. For about 55 bulk oxide glasses at room temperature, it gave a median 0.8 of the measured value, and 0.65 to 1.1 for eight in ten. About a quarter of those were measured as diffusivities, which we multiplied by our own heat capacities. For 19 oxide and nitride films the median was 0.8 too, but that range was 0.5 to 1.6, and it predicted the changes between one laboratory's films no better than assuming none. In–Zn and In–Ga–Zn oxides read 0.45 to 0.75, and no oxide of Hf or Zr could be checked. Other temperatures are nearly unchecked, and the cold values can be much lower still, as Si₃N₄'s was at 100 K.", "at_300_k_w_per_m_k": 0.624, "along_x_y_and_z_at_300_k_w_per_m_k": [0.57, 0.708, 0.593], "by_temperature_w_per_m_k": {"100 K": 0.348, "150 K": 0.453, "200 K": 0.527, "250 K": 0.582, "300 K": 0.624, "400 K": 0.68, "500 K": 0.714, "600 K": 0.735}}, "dielectric_response": {"method": "Perturbation theory in r²SCAN+rVV10 by our DFT code, on a shifted 2×2×2 mesh, with the ions' part from the harmonic modes at Γ. One soft mode can dominate that part in a cell.", "known_error": "These weren't themselves checked against measurements. In 356 oxide cells both constants were a median 2% above those of a method in VASP, whose static constant erred by about 25% against measured oxides. That one was 1.6 to 1.8 times too high for five of nine films with much La or Zr, and only 0.4 to 0.6 of the four highest measured constants, those of Nb₂O₅, SrTa₂O₆, LaLuO₃ and a bismuth borate.", "electronic_dielectric_constant": 3.76, "static_dielectric_constant": 15.2, "mean_born_charges_e": {"Al": 3.45, "Hf": 5.39, "O": -2.35, "Ta": 5.76}}, "run_times": ["r²SCAN+rVV10 relaxation, perturbation theory with a field and Allen–Feldman sums in our DFT code (101 atoms): 652 s on 16 vCPUs (AMD EPYC)."]}